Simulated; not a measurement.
{"formula": "TiFe6Ge6", "space_group": "P6/mmm", "property": "dilute substitutional solute", "of": {"solute": "Pd"}, "method": {"name": "r²SCAN supercell, relaxed in a fixed cell and corrected for its strain", "program": "dft", "known_error": "In pure non-magnetic metals, plain r²SCAN missed 22 measured heats of solution by 0.13 eV on average and up to 0.5, 32 changes of volume by 0.6 Å³ and up to 3.8, with transition metals' the worst, and 18 bindings with a vacancy by 0.07 eV and up to 0.2, and all three heats at saturation were 0.3 to 0.7 eV too high; no compound was checked; no magnet was checked in this functional."}, "notes": ["One atom of Pd took the place of one of Fe or Ti or Ge in an antiferromagnetic supercell of 52 atoms that repeats every 9.5 Å, and the atoms were relaxed in the fixed cell. Each of five unlike sites was calculated.", "An element's sites are numbered in the order in which the structure lists them.", "The remaining notes are on the crystal's structure and ground state.", "r²SCAN puts the magnetic metals Cr, Fe and Co too low in energy beside many of their compounds, so one that has been made can seem unstable, most of all where that element is among its competing phases.", "r²SCAN can give a metal moments that are too large, or that the real one lacks, and can choose the wrong order."], "caution": "Some of these results are doubtful; see the notes after them.", "structure": {"cell": {"a": 5.024, "c": 8.077}, "sites": [["Ti", "1a", 0, 0, 0], ["Fe", "6i", 0.5, 0, 0.2494], ["Ge", "2c", "1/3", "2/3", 0], ["Ge", "2d", "1/3", "2/3", 0.5], ["Ge", "2e", 0, 0, 0.3308]], "relaxed_in": "r²SCAN", "starting_structure": "a calculated one from the Materials Project"}, "values": {"heat_of_solution_from_its_element_eV": null, "heat_of_solution_at_saturation_eV": null, "change_of_volume_Å3_per_solute_atom": null}, "ground_state": {"method": "r²SCAN", "program": "dft", "energy_above_hull_meV_per_atom": 7, "magnetic_order": "antiferromagnetic"}, "notes_on_the_results": {"notes": ["With the Pd on Ge3, a check fails. It changes the moments of atoms over 5.0 Å away by up to 0.4 μB, so the supercell has left the crystal's magnetic state. With the Pd on Ge1, a check fails. It changes the moments of atoms over 5.0 Å away by up to 0.6 μB, so the supercell has left the crystal's magnetic state. So the numbers below are only as calculated, and none counts as a value.", "Its heat of solution on Fe is 0.22 eV, counted from fcc Pd (space group Fm-3m, ferromagnetic in r²SCAN, unlike the real metal; the moments lower that metal by about 10 meV per Pd atom). That is for the growth of the host that favours the solute most, with a chemical potential, counted from the element at 0 K, of −0.10 eV for Fe, in equilibrium with elemental Ge and solid Fe₃Ge from the Materials Project. The heat would be 0.28 eV on Ti, 0.39 eV on Ge3, 0.45 eV on Ge1 and 0.67 eV on Ge2, in the growth that favours each. At saturation the heat on Fe is 1.06 eV, with chemical potentials, counted from the elements at 0 K, of −0.84 eV for Pd and −0.10 eV for Fe, in equilibrium with elemental Ge, solid Fe₃Ge from the Materials Project and solid PdGe from the Materials Project. The higher the heat at saturation, the less dissolves.", "With the Pd on Fe, relaxing moves the nearest atoms: 6 Ge by 0.05 Å outwards on average; 4 Fe by 0.09 Å outwards. The Pd ends 0.09 Å off the site, and as nearest neighbours has 6 Ge at 2.50 to 2.62 Å and 4 Fe at 2.60 Å. By the cell's stress and the host's bulk modulus, each atom of Pd would swell the crystal by 6.0 Å³, or 44% of a mean atom's volume. For the fixed cell's strain, 0.02 eV has been taken off its energy there. The Pd itself has next to no moment. The cell has a net moment of 1.63 μB.", "On Ti the Pd would change the volume by +2.0 Å³, has next to no moment, and has 8 Ge at 2.54 to 3.40 Å and 8 Fe at 2.93 to 3.26 Å. On Ge2 it would change the volume by +3.5 Å³, has next to no moment, and has 6 Fe at 2.59 Å and 3 Ge at 2.75 Å.", "No site between the atoms was calculated. Each cell was relaxed again after the Pd had been pushed 0.3 Å off its place, so that no symmetry could hold it. That lowered the cell's energy by 0.07 eV for the lone Pd on Ti, and the results above are for that form. A lower form may still have been missed. Zero-point motion and the entropy of vibrations are left out.", "Only the neutral solute was calculated. The host's bands only touch or overlap slightly, so the real crystal may have a gap, and a charged solute may then cost less."]}, "run_times": {"this_property": ["Choice of a supercell: 2 s on 16 vCPUs (AMD EPYC).", "r²SCAN single point, 21 runs (spin-polarised): from 40 s (13 atoms, 864 k-points) to 8.4 min (52 atoms, 6×6×6 k-mesh) on 16 vCPUs (AMD EPYC), summing to 52 min.", "r²SCAN relaxation in a fixed cell, 16 runs (52 atoms, 3×3×3 k-mesh, spin-polarised): from 49 s (4 steps) to 4.5 min (7 steps) on 16 vCPUs (AMD EPYC), summing to 38 min.", "Together these used 24 vCPU-hours.", "Its runs, timed or not, include those on the perfect crystal, but not any shared ones behind its elements' energies and its competing phases."]}}